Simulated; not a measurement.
{"series": "Ir(C2H4)2(Cp)* + H* → Ir(C2H4)2* + CpH* (CpH is cyclopentadiene, C5H6) (Cp is cyclopentadienyl, C5H5), on the clean faces of conductors", "what_changes": "the face", "about": "These values are gathered from the members' own records, and the series may have further members that aren't given here. A pair of members is compared in the methods that have both. The methods disagree on it if two put it in opposite orders, each by more than any stated margin, and it's otherwise too close to tell if one is within that margin. Signs are counted likewise. A percentage is null where the mean size is within the margin. Agreement between methods doesn't show that they're right.", "quantities": [{"quantity": "the reaction's energy, in eV", "methods_and_checks": ["Plane-wave PAW DFT. rev-vdW-DF2 made the structures and vibrations, from starts that learned potentials proposed, and r²SCAN+rVV10, optB88-vdW and RPBE are single points on those structures. optB88-vdW is close kin to rev-vdW-DF2, so their agreement shows little, and RPBE has no dispersion, so it binds large fragments too weakly. A star marks what is adsorbed. Each fragment is alone in its cell on a clean face, where a film that grows is crowded and rough. Energies are electronic, with no zero-point energy unless they say so. Against 9 binding energies of H, O and small molecules on Ru, Rh and Ir, derived from measurements, the mean absolute error was 0.33 eV (29% of the mean size) in rev-vdW-DF2, 0.49 (43%) in r²SCAN+rVV10, 0.33 (29%) in optB88-vdW and 0.29 (25%) in RPBE. In rev-vdW-DF2, all of them were too strong. RPBE's error is mostly that of NH₃ and two alkanes, which it binds too weakly or not at all. In rev-vdW-DF2, 7 differences between them of over 0.2 eV (0.61 on average) were 25% off, and 100% had the right sign. So rev-vdW-DF2 missed our pass mark (0.2 eV and 25%, with differences under 50% off and 85% right in sign). Trends between faces are barely tested. No measured case had a halogen, a precursor or a large ligand, or was on Mo or a compound. In all 26 whole reactions that were checked against tabulated enthalpies (of metal halides, carbonyls and RuO₄), all four methods put the way from the gaseous precursor to the film too far uphill, by a mean 1.6 to 1.9 eV a molecule (47% to 57% of the mean size). Their spread doesn't show this error, and how it's shared among the steps is unknown."], "members": [{"member": "Ir(100)", "note": "Ir(C2H4)2(Cp)* is taken as it lands from the gas, with no full bond from its Ir to the slab. A form with one may be much lower, and may be the one in which it lands on another face. Ir(C2H4)2* is 0.21 eV higher in rev-vdW-DF2 in the lowest pose found with no bond past the usual limit.", "rev-vdW-DF2": -3.41, "r²SCAN+rVV10": -3.61, "optB88-vdW": -3.39, "RPBE": -2.79}, {"member": "Ir(111)", "note": "Ir(C2H4)2(Cp)* is taken as it lands from the gas, with no full bond from its Ir to the slab. A form with one may be much lower, and may be the one in which it lands on another face.", "rev-vdW-DF2": -2.37, "r²SCAN+rVV10": -2.6, "optB88-vdW": -2.29, "RPBE": -1.52}, {"member": "Ir(211)", "note": "Ir(C2H4)2(Cp)* has a ring that lies on the slab, and holds its Ir by only one carbon, so it's well on the way to splitting.", "rev-vdW-DF2": -0.52, "r²SCAN+rVV10": -0.47, "optB88-vdW": -0.59, "RPBE": -0.88}, {"member": "IrAl(110)", "note": "Ir(C2H4)2(Cp)* is taken as it lands from the gas, with no full bond from its Ir to the slab. A form with one may be much lower, and may be the one in which it lands on another face.", "rev-vdW-DF2": -2.15, "r²SCAN+rVV10": -2.41, "optB88-vdW": -2.03, "RPBE": -1.35}, {"member": "IrSi(011)", "rev-vdW-DF2": -1.66, "r²SCAN+rVV10": -1.77, "optB88-vdW": -1.68, "RPBE": -2.02}]}, {"quantity": "the barrier, as the rise from the reactants to the highest of them, the top and the products, in eV"}]}